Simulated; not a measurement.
{"formula": "Y2VO4(PO4)", "space_group": "I-4m2", "property": "band gap under pressure", "method": {"name": "r²SCAN, from cells of slightly less and more volume with the shape and atoms relaxed, at 0 K", "program": "dft", "known_error": "In our tests of r²SCAN on nine mostly stiff crystals without moments, the gap's dE/d ln V was on average 1.0 eV from the measured one and its dE/dP 7 meV per GPa, though a soft crystal's error per GPa can be many times that."}, "notes": ["The remaining notes are on the crystal's structure and ground state.", "In our tests on thirteen oxides of pentavalent V, the gap in r²SCAN was from 13% narrower than the measured one to 30% wider, and more often wider."], "values": {"gap_slope_with_pressure_meV_per_GPa": 13.4, "gap_slope_with_log_volume_eV": -1.86, "least_direct_gap_slope_with_log_volume_eV": -1.86, "hydrostatic_bulk_modulus_GPa": 138}, "structure": {"cell": {"a": 7.03, "c": 6.154}, "sites": [["Y", "2a", 0, 0, 0], ["Y", "2c", 0, 0.5, 0.25], ["V", "2b", 0, 0, 0.5], ["P", "2d", 0, 0.5, 0.75], ["O", "8i", 0.1846, 0, 0.6786], ["O", "8i", 0.3275, 0, 0.0938]], "relaxed_in": "r²SCAN", "starting_structure": "a calculated one, made by putting other elements into a structure from the Materials Project or the Crystallography Open Database and relaxing it with the learned potential PET-OMat"}, "ground_state": {"method": "r²SCAN", "program": "dft", "energy_above_hull_meV_per_atom": 6, "band_gap_eV": 3.43, "magnetic_order": "none"}, "notes_on_the_results": {"notes": ["With 2% less and more volume (steps of 0.02 in ln V), and the shape and atoms relaxed, the pressure changes by +2.93 and −2.61 GPa, which is a bulk modulus of 138 GPa. Each 1% of volume changes a by 0.41% and c by 0.17%.", "The r²SCAN gap changes by +38 meV when squeezed and by −37 meV when stretched, so dE/d ln V is −1.86 eV and dE/dP is 13.4 meV per GPa.", "The gap stays direct, so the least direct gap has nearly the same slope."]}, "run_times": {"this_property": ["r²SCAN relaxation in a fixed cell, 5 runs (12 atoms, 256 k-points): from 8 s (1 step) to 13 s (4 steps) on 16 vCPUs (AMD EPYC), summing to 49 s.", "r²SCAN single point with band energies, 3 runs (12 atoms, 4×4×4 k-mesh, bands at 38 k-points): 11 to 13 s each on 4 vCPUs (AMD EPYC), summing to 36 s.", "Together these used 15 vCPU-minutes."]}}